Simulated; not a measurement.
{"formula": "MgSb2S4", "space_group": "C2/m", "property": "band gap under pressure", "method": {"name": "r²SCAN+rVV10, from cells of slightly less and more volume with the shape and atoms relaxed, at 0 K", "program": "dft", "known_error": "In our tests of r²SCAN on nine mostly stiff crystals without moments, the gap's dE/d ln V was on average 1.0 eV from the measured one and its dE/dP 7 meV per GPa, though a soft crystal's error per GPa can be many times that."}, "notes": ["Its molecules, chains or layers are only weakly bound to one another, so the modulus, and any slope per GPa, is rough.", "The slopes leave out spin–orbit coupling, which can change them.", "The remaining notes are on the crystal's structure and ground state.", "The gap in r²SCAN+rVV10 is typically 20 to 30% too narrow, by our tests."], "structure": {"cell": {"a": 12.53, "b": 3.787, "c": 8.035, "beta": 108.56}, "sites": [["Mg", "2a", 0, 0, 0], ["Sb", "4i", 0.2471, 0, 0.7596], ["S", "4i", 0.1374, 0, 0.3163], ["S", "4i", 0.377, 0, 0.0636]], "relaxed_in": "r²SCAN+rVV10", "starting_structure": "a guess, made by putting other elements into another crystal's structure, and relaxing or resizing it with learned potentials"}, "values": {"gap_slope_with_pressure_meV_per_GPa": -145, "gap_slope_with_log_volume_eV": 3.52, "least_direct_gap_slope_with_log_volume_eV": 1.29, "hydrostatic_bulk_modulus_GPa": 24.3}, "ground_state": {"method": "r²SCAN+rVV10", "program": "dft", "energy_above_hull_meV_per_atom": 9, "band_gap_eV": 1.48, "band_gap_with_spin_orbit_eV": 1.45, "magnetic_order": "none"}, "notes_on_the_results": {"notes": ["With 2% less and more volume (steps of 0.02 in ln V), and the shape and atoms relaxed, the pressure changes by +0.53 and −0.45 GPa, which is a bulk modulus of 24.3 GPa. Each 1% of volume changes a by 0.42%, b by 0.10% and c by 0.54%, and the angles too.", "The r²SCAN+rVV10 gap changes by −74 meV when squeezed and by +67 meV when stretched, so dE/d ln V is 3.52 eV and dE/dP is −145.1 meV per GPa.", "The least direct gap changes by −29 meV when squeezed and by +22 meV when stretched, so its dE/d ln V is 1.29 eV and its dE/dP is −52.9 meV per GPa."]}, "run_times": {"this_property": ["r²SCAN+rVV10 relaxation in a fixed cell, 9 runs (7 atoms, 225 k-points): from 7 s (1 step) to 18 s (5 steps) on 16 vCPUs (AMD EPYC), summing to 1.9 min.", "r²SCAN+rVV10 single point with band energies, 3 runs (7 atoms, 60 k-points): from 8 s (bands at 63 k-points) to 9 s (bands at 65 k-points) on 4 vCPUs (AMD EPYC), summing to 26 s.", "Together these used 32 vCPU-minutes."]}}